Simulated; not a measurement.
{"formula": "Li8N2Te", "space_group": "I4_1md", "property": "point defect", "of": {"defect": "V on Li's site", "site": ["Li", "8b", 0, 0.1542, 0.1845]}, "method": {"name": "r²SCAN supercell at one k-point, searched from several starting structures in PBEsol, relaxed in VASP, given its energies by single points in our DFT code, corrected for its size, and set against HSE06's band edges", "program": "VASP 6.6.1 for the supercells' structures, with our DFT code for their energies, our DFT code for the band edges and the permittivity, and pydefect 0.10.1 for the correction", "known_error": "Twenty-nine levels of Ti to Cu, nearly all in tetrahedral semiconductors, were 0.2 eV from measured ones on average, but both in gaps of over 3.5 eV were 0.8 too high; formation energies were 0.5 eV off for Schottky and Frenkel pairs, nearly all in halides, and a like calculation of neutral oxygen vacancies was 0.8 eV off. All those tests but the oxygen vacancies' had VASP's energies for the supercells, and not our DFT code's. The cells weren't relaxed again in our DFT code, which would usually change the energies only slightly. A capture's relaxation and emission peak are more sensitive to that."}, "notes": ["The remaining notes are on the crystal's structure and ground state.", "The gap in r²SCAN is typically 20 to 30% too narrow, by our tests."], "caution": "Some of these results are doubtful; see the notes after them.", "structure": {"cell": {"a": 7.167, "c": 10.191}, "sites": [["Li", "4a", 0, 0, 0], ["Li", "4a", 0, 0, 0.4178], ["Li", "8b", 0, 0.1542, 0.1845], ["Li", "16c", 0.1861, 0.2456, 0.5476], ["N", "8b", 0, 0.269, 0.3759], ["Te", "4a", 0, 0, 0.7296]], "relaxed_in": "r²SCAN", "starting_structure": "a calculated one from the Materials Project"}, "values": {"host_band_gap_eV": 3.39, "stable_charges": [4, 3, 2, 1, 0, -1], "transition_levels": [{"charges": "+4/+3", "above_valence_band_eV": 0.7, "below_conduction_band_eV": 2.69}, {"charges": "+3/+2", "above_valence_band_eV": 1.26, "below_conduction_band_eV": 2.13}, {"charges": "+2/+1", "above_valence_band_eV": 2.08, "below_conduction_band_eV": 1.3}, {"charges": "+1/0", "above_valence_band_eV": 2.77, "below_conduction_band_eV": 0.61}, {"charges": "0/-1", "above_valence_band_eV": 3.24, "below_conduction_band_eV": 0.15}], "formation_energy_with_fermi_level_at_valence_band_top_eV": {"+4": -1.14, "+3": -0.45, "+2": 0.82, "+1": 2.9, "0": 5.67, "-1": 8.91, "-2": 12.59, "-3": 16.29}, "formation_energy_with_fermi_level_in_mid_gap_eV": 4.21, "growth_for_these_energies": {"favours_the_defect": "most", "chemical_potentials_from_elements_at_0_K_eV": {"V": -3.38, "Li": 0.0}, "in_equilibrium_with": ["elemental Li", "solid Li₂Te from the Materials Project", "solid Li₇VN₄"]}, "unpaired_electrons": {"+4": 0, "+3": 1, "+2": null, "+1": null, "0": 4, "-1": null}, "capture_of_a_carrier": {"charge_before": 1, "captures": "hole", "zero_phonon_line_eV": 2.08, "relaxation_energy_eV": 0.65, "mean_phonon_energy_meV": 67, "huang_rhys_factor": 9.7, "classical_barrier_to_nonradiative_capture_eV": 0.79, "emission_peak_if_radiative_eV": 1.43, "emission_width_at_300_K_eV": 0.53}}, "ground_state": {"method": "r²SCAN", "program": "our DFT code", "energy_above_hull_meV_per_atom": 0, "magnetic_order": "none"}, "notes_on_the_results": {"notes": ["Charges from +4 to −4 were calculated, in a supercell of 88 atoms whose images lie 10.1 Å apart. There, at one mean-value k-point, away from Γ, VASP relaxed 55 defect structures with PBEsol, and then, with r²SCAN, the best at each charge that the defect held. A relaxation stops, often at its first step in the second functional, once it is predicted to gain under 4 meV more in the first or 8 meV in the second, and that gain is counted. One that runs out of steps may have up to 50 meV left. The size correction (after Kumagai and Oba) uses a static permittivity of 14.9 to 15.2 by axis. Of three sites it is on the one that is lowest at a charge of +4, by 1.60 and 2.42 eV in PBEsol. Its other charges were started only there, and on another site its levels may differ. Of the four sites that Li has, only three were calculated.", "Aligned by the mean electrostatic potential, HSE06's valence-band top lies 0.53 eV below r²SCAN's, and its conduction-band bottom 0.10 eV below r²SCAN's, whose gap is 2.96 eV with the supercell's settings. These values leave out spin–orbit coupling, which narrows the ground state's gap by 0.04 eV. Unless it is said below, a deep level stays put while those edges move, so its depth changes by that edge's shift.", "The formation energies and levels are from single points in our DFT code with r²SCAN, at the same k-point, on the structures that VASP relaxed: the perfect cell's and the defect's at charges of +4, +3, +2, +1, 0, −1, −2, −3 and −4. The elements' energies are our DFT code's too, as the chemical potentials are. The structures, the spins, the orbitals that decide which states count and the relaxation that follows a capture are VASP's. So are r²SCAN's own gap and band edges above, and the energy by which the perfect crystal traps a carrier, which therefore compares only roughly with the energies here.", "At a charge of +4, it has 3 N at 1.79 Å, where Li had 3 N at 2.08 to 2.12 Å and 4 Li at 2.17 to 2.21 Å (of which 4 Li are now 2.51 to 2.54 Å away), and lies 0.4 Å off the site. At a charge of +3, with one unpaired electron and 77% of the atoms' spin on one V, it has 3 N at 1.83 Å, where Li had 3 N at 2.08 to 2.12 Å and 4 Li at 2.17 to 2.21 Å (of which 4 Li are now 2.43 to 2.51 Å away). At a charge of +2, with two unpaired electrons and 84% of the atoms' spin on one V, it has 3 N at 1.86 to 1.93 Å, where Li had 3 N at 2.08 to 2.12 Å and 4 Li at 2.17 to 2.21 Å (of which 4 Li are now 2.43 to 2.52 Å away). At a charge of +1, with three unpaired electrons and 87% of the atoms' spin on one V, it has 3 N at 1.96 to 2.03 Å and 1 Li at 2.38 Å, where Li had 3 N at 2.08 to 2.12 Å and 4 Li at 2.17 to 2.21 Å (of which 3 Li are now 2.45 Å away), and lies 0.3 Å off the site. At a charge of 0, with four unpaired electrons and 83% of the atoms' spin on one V, it has 3 N at 2.01 to 2.26 Å and 1 Li at 2.39 Å, where Li had 3 N at 2.08 to 2.12 Å and 4 Li at 2.17 to 2.21 Å (of which 3 Li are now 2.47 Å away), and lies 0.3 Å off the site.", "At a charge of +1 the defect can capture a hole from the valence-band top, which frees 2.08 eV. The atoms then move, by 1.7 amu^½ Å in mass-weighted distance, and give 0.65 eV to phonons, so the emission peaks at 1.43 eV. Of that relaxation, 0.19 eV is the correction for the cell's size, mostly for the ions' polarisation beyond it. The motion and its forces are only those within the cell. By the forces that set off that motion, the phonons' mean energy is 67 meV, and so the Huang–Rhys factor is 9.7. That makes the band 0.49 eV wide at half its height in the cold, and 0.53 eV at 300 K. The two states' parabolas cross 0.79 eV up, which is the classical barrier to capture without light. Any error in HSE06's gap passes into these energies. Stiff modes rule the phonons' mean energy, so the Huang–Rhys factor is a lower bound. This isn't the light of a transition within V's own d or f shells, which wasn't calculated. The hole is taken from its band's edge, though by this method it first traps itself in this crystal, by perhaps 0.24 eV, which would lower the zero-phonon line by as much. In our tests in GaN, this method's emission peaks were 0.15 to 0.9 eV too low.", "Where V has a partly filled d or f shell, its levels are less sure, since r²SCAN misplaces such a shell. The spin isn't settled, since with no unpaired electrons the charge of +2 lies only about 0.07 eV higher than with two; and with one unpaired electron the charge of +1 lies only about 0.08 eV higher than with three; and with three unpaired electrons the charge of −1 lies only about 0.06 eV higher than with five.", "With the Fermi level at the valence-band top, the formation energy is 20.23 eV at a charge of −4. By these runs that charge is never stable, and in a larger cell the defect may not keep it.", "N₂ is taken as no richer than at 1000 K and 1 bar, and all else is at 0 K. With the Fermi level less than 0.29 eV above the valence-band top its energy is below zero, so it would form until it had pushed the Fermi level back.", "The size correction reaches 2.7 eV, so the energy at a charge of +4 and +3 is less sure. Its structure at a charge of −1 isn't described here, and may differ by bonds that are broken or made. Only the nearest neighbours are listed, so longer bonds may be left out. HSE06 often makes so wide a gap too narrow, by a few tenths of an eV or, in the widest, by over 2 eV, so levels may lie further from one edge or both than is given, and one just inside the true gap may be missed. The edges' error also passes into the formation energies of charged states, and of those with a shallow or localised carrier."]}, "run_times": {"this_property": ["Our DFT code, r²SCAN single point (22 atoms, 75 k-points): 12 s on 4 vCPUs (AMD EPYC).", "Our DFT code, HSE06 single point with band energies (22 atoms, 75 k-points, bands at 4 k-points): 1.8 min on 16 vCPUs (AMD EPYC).", "Our DFT code, r²SCAN single point with band energies (22 atoms, 75 k-points, bands at 4 k-points): 11 s on 4 vCPUs (AMD EPYC).", "Our DFT code, r²SCAN DFPT Γ-point phonons, permittivity and Born charges with their ground state (22 atoms, 75 k-points, further k-points of its own for the field's response): 39 s on 16 vCPUs (AMD EPYC).", "pydefect, finite-size charge corrections, 65 runs: 1 to 3 s each on 4 vCPUs, summing to 2.6 min.", "Our DFT code, r²SCAN single point, 10 runs (88 atoms, 1 k-point): from 45 s (charged cell) to 2.4 min (spin-polarised, charged cell) on 4 vCPUs (Intel Xeon), summing to 14 min.", "Its runs, timed or not, include those on the perfect crystal, and any on an element, but not those behind its hull of competing phases."]}}